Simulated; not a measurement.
{"formula": "Mg6Sb2PN", "space_group": "Fm-3m", "property": "effective masses", "method": {"name": "r²SCAN without spin–orbit coupling or phonons, as the bare bands' conductivity masses, averaged over each edge's carriers at 300 K", "program": "The DFT code and BoltzTraP2 26.3.1", "known_error": "In our tests against HSE06 with spin–orbit coupling, r²SCAN's mean masses were 8% off for the electrons of 12 semiconductors and 13% off for the holes of nine, which were mostly too light."}, "notes": ["The distance to the next band is the least at one k-point, among the states within 0.1 eV of the edge.", "Spin–orbit coupling on its heavy atoms can change the masses markedly.", "Spin–orbit coupling splits a degenerate valence top, and in our tests on nine cubic crystals made the holes' density-of-states mass 1.8 times lighter.", "The remaining notes are on the crystal's structure and ground state.", "With spin–orbit coupling a gap in r²SCAN is usually too narrow, so it needn't be nearer the real one than the gap without."], "caution": "The crystal's structure or ground state is in some doubt; see the notes after the results.", "values": {"electron_mass_mₑ": 0.26, "electron_density_of_states_mass_mₑ": 0.53, "effective_density_of_conduction_states_at_300_K_per_cm3": 9.7e+18, "conduction_bottom_at": "Γ", "distance_to_the_next_conduction_band_eV": 0.0, "hole_mass_mₑ": 0.44, "hole_density_of_states_mass_mₑ": 1.1, "effective_density_of_valence_states_at_300_K_per_cm3": 3e+19, "valence_top_at": "Γ", "distance_to_the_next_valence_band_eV": 0.0}, "structure": {"cell": {"a": 9.176}, "sites": [["Mg", "24e", 0.2693, 0, 0], ["Sb", "8c", 0.25, 0.25, 0.25], ["P", "4a", 0, 0, 0], ["N", "4b", 0.5, 0.5, 0.5]], "relaxed_in": "r²SCAN", "starting_structure": "a calculated one from the Alexandria database"}, "ground_state": {"method": "r²SCAN", "program": "dft", "energy_above_hull_meV_per_atom": 65, "magnetic_order": "none"}, "notes_on_the_results": {"notes": ["Two bands meet at the conduction bottom.", "Three bands meet at the valence top.", "The remaining notes are on the crystal's structure and ground state.", "Without spin–orbit coupling, a narrow gap in r²SCAN of a compound of Sb, Te, Hg or Tl can be too wide as well as too narrow."]}, "run_times": {"this_property": ["r²SCAN single point with band energies, 2 runs (10 atoms, 4×4×4 k-mesh): 9 s (bands at 20 k-points) and 13 s (bands at 100 k-points) on 4 vCPUs (AMD EPYC).", "r²SCAN single point with band energies, 4 runs (10 atoms, 4×4×4 k-mesh): from 6 s (bands at 137 k-points) to 18 s (bands at 320 k-points) on 16 vCPUs, summing to 42 s.", "BoltzTraP2, band interpolation and Boltzmann transport (10 atoms, 5 bands, 416 irreducible k-points): 11 s on 4 vCPUs (Intel Xeon).", "Together these used 13 vCPU-minutes."]}}